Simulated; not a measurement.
{"formula": "HfTi2P", "space_group": "Cmcm", "property": "electric field gradients and quadrupole couplings", "method": {"name": "r²SCAN", "program": "dft", "known_error": "In our tests on 74 crystals, 83 quadrupole couplings of various elements lay typically 10% from the measured ones, and within 25% four times in five, though small ones can be far off."}, "notes": ["The gradients are for atoms at rest. Vzz is the tensor's principal value of largest size. A coupling is the size of eQVzz/h, for the isotope's tabulated quadrupole moment Q (Stone, IAEA, INDC(NDS)-0833, 2021).", "Spin–orbit coupling is left out, which can move the gradients at and beside Hf. In our tests it moved some heavy elements' by next to nothing, and Bi's in Bi₂Se₃ by over half."], "caution": "Some of these results are doubtful; see the notes after them.", "structure": {"cell": {"a": 3.476, "b": 9.809, "c": 7.763}, "sites": [["Hf", "4c", 0, 0.0558, 0.25], ["Ti", "8f", 0, 0.3586, 0.0439], ["P", "4c", 0, 0.7683, 0.25]], "relaxed_in": "r²SCAN", "starting_structure": "a calculated one from the Open Quantum Materials Database"}, "values": {"sites": {"Hf": {"Vzz_1e21_V_per_m2": -13.7, "asymmetry": 0.56, "isotope": "177Hf", "quadrupole_coupling_size_MHz": 1115, "highest_NQR_line_MHz": 231}, "Ti": {"Vzz_1e21_V_per_m2": 1.82, "asymmetry": 0.82, "Vzz_axis": "along a", "isotope": "49Ti", "quadrupole_coupling_size_MHz": 10.9, "highest_NQR_line_MHz": 2.16}, "P": {"Vzz_1e21_V_per_m2": 1.27, "asymmetry": 0.66}}}, "ground_state": {"method": "r²SCAN", "program": "dft", "energy_above_hull_meV_per_atom": 0, "magnetic_order": "none"}, "notes_on_the_results": {"notes": ["At Hf and P, a coarser mesh of k-points may change the gradient by up to a quarter, or by 0.04 × 10²¹ V/m² where it is small.", "Where the asymmetry is near 1, Vzz's sign and axis say little."]}, "run_times": {"this_property": ["r²SCAN single point with electric field gradients, 2 runs (8 atoms): 11 s (1,512 k-points) and 27 s (3,024 k-points) on 16 vCPUs (AMD EPYC)."]}}